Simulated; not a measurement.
{"formula": "BaPd2Sb", "space_group": "Pmmn", "property": "relaxed structure and formation energy", "method": {"name": "r²SCAN+rVV10", "program": "dft"}, "notes": ["A learned potential took the relaxation's first steps, and DFT finished it. No distortion of lower symmetry was looked for, except any that an order of spins or orbitals brings, so the crystal may be unstable against one.", "The values with spin–orbit coupling rest on a further run, with no atom moved. All the others leave it out.", "The hull is built from a list of measured and predicted phases of these elements, in the same method. Most of those were relaxed by a learned potential and then loosely by DFT, which in a few left the potential's cell as it was.", "In our tests the cohesive energies of 22 transition metals missed by 0.4 eV per atom on average, and a compound carries its elements' errors in proportion.", "The states at the Fermi level are averaged over about 0.1 eV.", "The formation energy is relative to bcc Ba, fcc Pd (ferromagnetic in r²SCAN+rVV10, unlike the real metal; the moments lower that metal by about 10 meV per Pd atom) and rhombohedral Sb."], "values": {"formation_energy_eV_per_atom": -0.826, "energy_above_hull_meV_per_atom": 11, "cohesive_energy_eV_per_atom": 4.3, "band_gap_eV": 0.0, "states_at_fermi_level_per_eV_per_atom": 0.43, "unenhanced_sommerfeld_coefficient_mJ_per_K2_per_mol_of_atoms": 1.02, "density_g_per_cm3": 7.76, "volume_Å3_per_atom": 25.25, "magnetic_order": "none", "formation_energy_with_spin_orbit_eV_per_atom": -0.82, "band_gap_with_spin_orbit_eV": 0.0, "states_at_fermi_level_with_spin_orbit_per_eV_per_atom": 0.44, "dimensions_of_bonding": 3, "is_polar": false, "nearest_neighbours_Å": {"Pd–Sb": 2.69, "Ba–Pd": 3.15}, "neighbours": {"Ba": "8 Pd (2 at 3.15, 2 at 3.41 and 4 at 3.58 Å) and 6 Sb (2 at 3.72, 2 at 3.82 and 2 at 3.87 Å)", "Pd": "3 Sb (1 at 2.69 and 2 at 2.75 Å), 3 Pd (1 at 2.78 and 2 at 2.82 Å) and 4 Ba (1 at 3.15, 1 at 3.41 and 2 at 3.58 Å)", "Sb": "6 Pd (2 at 2.69 and 4 at 2.75 Å) and 6 Ba (2 at 3.72, 2 at 3.82 and 2 at 3.87 Å) [distorted icosahedron]"}, "lowest_mixture_of_other_formulas": [{"formula": "BaPd3Sb", "space_group": "I4_1md", "share_of_atoms": 0.625, "formation_energy_eV_per_atom": -0.727, "structure_is_by_analogy": true}, {"formula": "BaPdSb", "space_group": "P-6m2", "share_of_atoms": 0.375, "formation_energy_eV_per_atom": -1.019, "structure_is_by_analogy": true}], "energy_above_that_mixture_meV_per_atom": 11}, "structure": {"origin_choice": 2, "cell": {"a": 4.726, "b": 7.204, "c": 5.933}, "sites": [["Ba", "2a", 0.25, 0.25, 0.1337], ["Pd", "4e", 0.25, 0.057, 0.6092], ["Sb", "2b", 0.25, 0.75, 0.3501]], "relaxed_in": "r²SCAN+rVV10", "before_relaxation": {"source": "a guess, made by putting other elements into another crystal's structure, and relaxing or resizing it with learned potentials", "space_group": "Pmmn", "origin_choice": 2, "cell": {"a": 4.689, "b": 7.206, "c": 6.03}, "sites": [["Ba", "2a", 0.25, 0.25, 0.1375], ["Pd", "4e", 0.25, 0.0533, 0.6052], ["Sb", "2b", 0.25, 0.75, 0.3331]]}}, "notes_on_the_results": {"notes": ["Another structure of this formula, one from Alexandria in space group Pnma, lies 1 meV per atom below the crystal, which counts as a tie, and its volume is about 6% smaller.", "No lower state came from starting with parallel spins."], "on_the_method": {"known_error": "On compounds with a large volume per atom in our tests, it missed measured formation enthalpies by 0.06 eV per atom and volumes by 1.7% on average. Its competing phases and elements may have used any of our builds. Put on one zero, their energies agreed within 0.13 meV per atom in nine of ten, but about one magnetic run in fifty ended in another state."}}, "run_times": {"relaxation_and_ground_state": ["The learned potential PET-MAD, first guess at the structure, which DFT may not use (8 atoms): 18 s on 4 vCPUs (AMD EPYC).", "r²SCAN+rVV10 single point, 5 runs (8 atoms): from 10 s (160 k-points, light settings) to 23 s (420 k-points) on 4 vCPUs (AMD EPYC), summing to 80 s.", "r²SCAN+rVV10 relaxation, 2 runs (8 atoms, 5 steps): 11 s (200 k-points) and 15 s (420 k-points) on 16 vCPUs (AMD EPYC).", "r²SCAN+rVV10 single point with band energies (8 atoms, 240 k-points, bands at 180 k-points): 10 s on 16 vCPUs (AMD EPYC).", "r²SCAN+rVV10 single point with density of states (8 atoms, 96 k-points, 768-point k-mesh for the density of states): 11 s on 16 vCPUs (AMD EPYC).", "r²SCAN+rVV10+SOC single point with density of states (8 atoms, 96 k-points, 768-point k-mesh for the density of states): 26 s on 16 vCPUs (AMD EPYC).", "Together these used 26 vCPU-minutes."]}}